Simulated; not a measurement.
{"formula": "Tb2CBrCl", "space_group": "P3m1", "property": "refractive index and optical absorption", "method": {"name": "r²SCAN+rVV10 by independent particles, moved to HSE06's gap, without excitons, local fields, phonons or spin–orbit coupling", "program": "our DFT code", "known_error": "We have no test with 4f electrons held in the core, and in our tests on 54 other crystals with direct gaps over 1.2 eV, it missed the refractive index measured below the gap by 3% on average."}, "notes": ["Local fields would lower the index and the absorption most for light polarised perpendicular to its layers. In our tests on four layered semiconductors, that index less the one within the layers was 0.2 to 0.6 too high, so a large birefringence may be half the real one, and a small one many times too small or of the wrong sign. The 4f electrons of Tb are held in the core, so every transition from or to them is missing, and the real crystal can absorb light below these onsets.", "The onsets share the error of HSE06's gap. In our tests on six semiconductors with 4f electrons in the core, HSE06's gap was narrower than the measured one, mostly an edge of absorption, by 0.35 eV on average and by up to 0.6.", "The remaining notes are on the crystal's structure and ground state.", "Tb is calculated as trivalent, with its 4f electrons held in the core, so their moment and levels are left out. Its PAW file is pslibrary's, regenerated with an added f projector that was set by agreement with VASP."], "caution": "The crystal's structure or ground state is in some doubt; see the notes after the results.", "values": {"refractive_index_at_long_wavelengths": 2.65, "electronic_permittivity": 7.04, "refractive_index_at_589_nm": 2.38, "refractive_index_at_589_nm_by_polarisation": {"across c": 2.33, "along c": 2.6}, "birefringence_at_long_wavelengths": 0.384, "birefringence_at_589_nm": 0.261, "abbe_number": null, "onset_of_direct_absorption_at_1_per_μm_eV": 1.48, "onset_above_band_gap_eV": 0.03, "onset_of_direct_absorption_at_10_per_μm_eV": 1.52, "direct_absorption_at_589_nm_per_μm": 18, "efficiency_of_an_ideal_solar_cell_0.5_μm_thick_by_direct_absorption_percent": 31.4}, "structure": {"cell": {"a": 3.737, "c": 9.464}, "sites": [["Tb", "1a", 0, 0, 0], ["Tb", "1b", "1/3", "2/3", 0.2849], ["C", "1c", "2/3", "1/3", 0.1428], ["Br", "1a", 0, 0, 0.4893], ["Cl", "1b", "1/3", "2/3", 0.8176]], "relaxed_in": "r²SCAN+rVV10", "starting_structure": "a calculated one from the Open Quantum Materials Database"}, "ground_state": {"method": "r²SCAN+rVV10", "program": "our DFT code", "energy_above_hull_meV_per_atom": 1, "magnetic_order_without_4f_moments": "none"}, "notes_on_the_results": {"notes": ["Every transition is moved up by 0.46 eV, which makes the least direct gap 1.48 eV, as in HSE06. The band gap in HSE06 is 1.45 eV, and without phonons nothing is absorbed between the two.", "The transition across r²SCAN+rVV10's least direct gap, at M, is allowed: its Kane energy 2|p|²/m is 1.06 eV, as a mean over polarisations (1.6 across c and 0.00 along c).", "Some polarisation reaches 1 per μm at 1.48 eV, and at 1.70 eV all of them do, a spread of 0.21 eV. By axis, it is first reached at 1.48 eV across c and 1.70 eV along c.", "Up to 8 eV, the mean ε₂, smoothed by 0.1 eV, has 5 peaks, of which the lowest in energy and the most prominent are 6.4 at 1.7 eV, 3.8 at 3.0 eV, 6.2 at 6.9 eV and 6.9 at 7.6 eV.", "Light of 589 nm lies above the direct gap, so the index there is the real part of a complex one, which we haven't tested and which can change fast with the wavelength. The mean index doesn't rise from 656 nm to 486, where it is 2.57 and 2.35, so it has no Abbe number.", "Sunlight (AM1.5G) offers 30.8 mA/cm² above the band gap of 1.45 eV, of which a film 500 nm thick on a mirror, with no reflection at its front, absorbs 29.5. With only the radiative loss of a perfect absorber with that gap, a film's efficiency would be 31.4%.", "The remaining notes are on the crystal's structure and ground state.", "At its size, the gap in r²SCAN+rVV10 is typically 20 to 40% too narrow, by our tests, and can be under half the real one."]}, "run_times": {"this_property": ["Our DFT code, HSE06 single point with band energies (5 atoms, 144 k-points, bands at 4 k-points): 80 s on 16 vCPUs (Intel Xeon).", "Our DFT code, r²SCAN+rVV10 single point with independent-particle optics (5 atoms, 144 k-points, 52 bands, k·p interpolation between the k-points): 32 s on 4 vCPUs (Intel Xeon).", "Our DFT code, r²SCAN+rVV10 single point with independent-particle optics (5 atoms, 144 k-points, 1 k-point for the optics, 19 empty bands): 26 s on 4 vCPUs (Intel Xeon).", "Together these used 25 vCPU-minutes."]}}